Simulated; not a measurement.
{"reaction": "Fe(iPr-fmd)3 → Fe(iPr-fmd)2 + iPr-fmd", "what": "Loss of iPr-fmd from tris(N,N'-diisopropylformamidinato)iron as a radical, in the gas", "ligands": {"iPr-fmd": "N,N'-diisopropylformamidinato"}, "about": "Each species is calculated as one uncharged molecule in vacuum, in its lowest form found, whatever its form in a real solid, liquid or vapour. Molecules are chosen to fill series, and some have never been made.", "series": ["Loss of iPr-fmd from M(iPr-fmd)3 as a radical, in the gas", "Loss of X from FeX3 as a radical, in the gas"], "method": {"program": "The DFT code, in Gaussian basis sets, with all electrons and scalar relativity (X2C).", "structures": "Shapes, conformers and spins were searched with the learned potential OrbMol-v2. The lowest few of each spin were then relaxed in PBE0-D3(BJ), which also gave the harmonic vibrations. That used x2c-TZVPPall on C and H, and the energies' basis on other atoms.", "energies": "Single points on those structures, each with a search for lower electronic states, in x2c-TZVPPall (quadruple zeta from K on) with added diffuse functions, and with no counterpoise correction. Open shells are unrestricted, and so is a singlet where that lowers it. Each species has the spin that is lowest in ωB97M-V, which is the main method. ωB97M(2) is a double hybrid. Its second-order term can fail badly for a partly filled d shell, above all in the first row.", "thermal_terms": "An ideal gas at 1 bar, of rigid rotors with PBE0-D3(BJ)'s unscaled harmonic vibrations. The entropy of modes under about 100 cm⁻¹ is damped by Grimme's formula. Only one conformer counts, so entropies and free energies of floppy molecules are rough. All the methods share these terms, and the spin–orbit shift.", "charges_and_bond_orders": "Intrinsic charges and spin populations come from the DFT code's own form of intrinsic atomic orbitals, and bond orders are Wiberg–Mayer indices in similar orbitals.", "spin_orbit_coupling": "Only degenerate radicals' first-order lowering is counted, from their PBE0 orbitals, or for a free atom from the DFT code's built-in PBE atom."}, "check_against_measurements": "This reaction counts as unchecked, as the check had too few cases like it. On 30 measured transition metals' bond enthalpies (nearly all to F, Cl or methyl, and none of them to Zr or Hf), ωB97M-V is off by a mean of 18 kJ/mol (4.8%), and passes the marks that were set beforehand.", "check_of_the_search": "Of 139 random reactions that were searched again, with 2.5 times the effort and other random starts, 0 of 263 species and 2 of 32 saddles came out over 4 kJ/mol lower. The largest fall in a barrier was 41 kJ/mol (13%). The reaction enthalpies moved by a mean of 0.1 kJ/mol (0.04%). That leaves out 1 whose repeat hadn't ended.", "doubts": ["Some of these results are doubtful; see the notes after them."], "products_less_reactants": {"enthalpy_at_298_K_kJ_per_mol": {"ωB97M-V": 183.3, "PBE0-D3(BJ)": 178.5, "r²SCAN-D4": 209.2, "ωB97M(2)": 187.7}, "agreement": "The 4 values agree on its sign. They span 31 kJ/mol, or 17% of ωB97M-V's.", "its_parts_kJ_per_mol": {"ωB97M-V electronic energy": 193.8, "spin–orbit shift": 0.0, "PBE0-D3(BJ) zero-point energy": -12.4, "heating to 298 K": 1.9}, "PBE0-D3(BJ)_entropy_at_298_K_J_per_mol_K": 246, "ωB97M-V_Gibbs_energy_at_1_bar_kJ_per_mol": {"298 K": 110, "500 K": 60, "700 K": 11}, "D3(BJ)_dispersion's_part_of_PBE0's_value_kJ_per_mol": 58.3}, "the_broken_bond_in_PBE0-D3(BJ)": {"ligand": "iPr-fmd", "binds": "by 2 of its 2 possible donor atoms", "distances_Å": {"Fe–N": [2.112, 2.119]}, "sum_of_those_bonds'_orders": 0.66, "ligand's_intrinsic_charge_e": -0.57, "ligand's_Bader_charge_e": -0.6, "electronic_energy_to_part_the_unrelaxed_fragments_kJ_per_mol": 279, "their_relaxation_afterwards_kJ_per_mol": {"the rest": -74, "the ligand": -16}}, "ceilings_on_the_rate": {"method": "A rough ceiling, as no path was searched: the equilibrium constant, times the rate at which the two products would rejoin if every collision of hard spheres 5 Å across did so, and at most kT/h. A barrier to rejoining, a change of spin or the need to line up makes the real rate lower, perhaps by powers of ten. It's the forward rate alone, in the high-pressure limit, so a small molecule at a reactor's pressure can be far slower, and a surface far faster. The rates aren't checked against measurements, and an error of 10 kJ/mol changes one 8-fold at 300 °C. The methods share their entropies, whose error can be tenfold too, and isn't in the spread.", "200 °C": {"log10_of_the_rate_per_s": {"ωB97M-V": 2.3, "PBE0-D3(BJ)": 2.8, "r²SCAN-D4": -0.6, "ωB97M(2)": 1.8}, "spread_across_methods_in_powers_of_ten": 3.4, "in_ωB97M-V": {"set_by": "the products' parting", "ΔH_kJ_per_mol": 181, "log10_of_the_prefactor_of_exp(−ΔH/RT)_per_s": 22.3}}, "300 °C": {"log10_of_the_rate_per_s": {"ωB97M-V": 5.8, "PBE0-D3(BJ)": 6.2, "r²SCAN-D4": 3.4, "ωB97M(2)": 5.4}, "spread_across_methods_in_powers_of_ten": 2.8, "in_ωB97M-V": {"set_by": "the products' parting", "ΔH_kJ_per_mol": 180, "log10_of_the_prefactor_of_exp(−ΔH/RT)_per_s": 22.2}}, "400 °C": {"log10_of_the_rate_per_s": {"ωB97M-V": 8.2, "PBE0-D3(BJ)": 8.6, "r²SCAN-D4": 6.2, "ωB97M(2)": 7.8}, "spread_across_methods_in_powers_of_ten": 2.4, "in_ωB97M-V": {"set_by": "the products' parting", "ΔH_kJ_per_mol": 179, "log10_of_the_prefactor_of_exp(−ΔH/RT)_per_s": 22.1}}}, "species": [{"species": "Fe(iPr-fmd)3", "name": "tris(N,N'-diisopropylformamidinato)iron", "formula": "C21H45FeN6", "spin": "sextet", "⟨S²⟩_in_ωB97M-V": 8.757, "spins_tried": ["doublet", "quartet", "sextet"], "electronic_energies_of_other_low_spins_over_this_one_kJ_per_mol": {"doublet": {"ωB97M-V": 23.6, "PBE0-D3(BJ)": 49.1, "r²SCAN-D4": 16.4, "ωB97M(2)": -39.8}, "quartet": {"ωB97M-V": 53.1, "PBE0-D3(BJ)": 62.0, "r²SCAN-D4": 54.4, "ωB97M(2)": 31.3}}, "starts_relaxed": {"by the learned potential": 170, "by DFT, until clearly higher": 6}, "in_PBE0-D3(BJ)": {"bonds_to_the_centre": [{"ligand": "iPr-fmd", "count": 2, "binds": "by 2 of its 2 possible donor atoms", "distances_Å": {"Fe–N": [2.106, 2.12]}, "sum_of_those_bonds'_orders": 0.66, "ligand's_intrinsic_charge_e": -0.57}, {"ligand": "iPr-fmd", "count": 1, "binds": "by 2 of its 2 possible donor atoms", "distances_Å": {"Fe–N": [2.091, 2.117]}, "sum_of_those_bonds'_orders": 0.68, "ligand's_intrinsic_charge_e": -0.56}], "angles_degrees": {"N–Fe–N": [63, 64, 98, 99, 100, 101, 103, 156, 158]}, "centre's_charge_e": {"intrinsic": 1.7, "Bader": 1.8}, "centre's_intrinsic_spin_population": 4.21, "dipole_moment_D": 0.51, "highest_filled_level_eV": -5.47, "orbital_gap_eV": 3.62, "zero_point_energy_kJ_per_mol": 1705.0, "entropy_at_298_K_J_per_mol_K": 909, "strongest_harmonic_infrared_bands_[cm⁻¹,km/mol]": [[1376, 232], [1623, 393], [1639, 1019], [3050, 292], [3127, 374]], "atoms_Å": "Fe 0.000 0.000 0.000; C 1.229 -3.527 -1.605; C 1.991 -2.211 -1.701; C 3.176 -2.212 -0.749; N 1.124 -1.093 -1.427; C 0.623 -0.360 -2.389; N -0.255 0.542 -2.019; C -0.775 1.510 -2.953; C -2.293 1.443 -3.007; C -0.307 2.912 -2.586; H 1.890 -4.377 -1.789; H 0.416 -3.557 -2.331; H 0.797 -3.633 -0.607; H 2.374 -2.114 -2.728; H 3.828 -3.067 -0.939; H 3.764 -1.300 -0.854; H 2.821 -2.273 0.282; H 0.924 -0.484 -3.440; H -0.386 1.268 -3.954; H -2.712 1.678 -2.026; H -2.630 0.446 -3.292; H -2.690 2.162 -3.727; H -0.717 3.655 -3.273; H 0.782 2.975 -2.615; H -0.631 3.156 -1.573; C -2.365 1.381 2.818; C -1.848 2.304 1.723; C -2.960 2.682 0.757; N -0.744 1.689 1.026; C 0.470 2.176 1.124; N 1.417 1.474 0.555; C 2.789 1.914 0.569; C 3.344 1.958 -0.846; C 3.638 1.020 1.464; H -1.584 1.174 3.549; H -3.219 1.825 3.335; H -2.676 0.430 2.382; H -1.483 3.228 2.198; H -2.595 3.364 -0.011; H -3.348 1.789 0.265; H -3.785 3.165 1.285; H 0.678 3.116 1.656; H 2.821 2.934 0.983; H 2.781 2.663 -1.459; H 4.394 2.257 -0.848; H 3.261 0.972 -1.308; H 3.611 -0.008 1.101; H 4.678 1.354 1.476; H 3.261 1.027 2.488; C -2.513 -2.610 -1.579; C -2.757 -2.022 -0.196; C -3.913 -1.036 -0.229; N -1.561 -1.395 0.311; C -0.897 -1.915 1.318; N 0.233 -1.316 1.608; C 1.089 -1.655 2.717; C 0.938 -3.088 3.205; C 0.900 -0.665 3.860; H -3.428 -3.044 -1.988; H -2.167 -1.826 -2.257; H -1.747 -3.384 -1.541; H -3.030 -2.845 0.482; H -4.110 -0.629 0.763; H -3.677 -0.207 -0.898; H -4.824 -1.517 -0.592; H -1.272 -2.795 1.854; H 2.118 -1.538 2.356; H 1.059 -3.801 2.386; H 1.696 -3.305 3.959; H -0.037 -3.257 3.668; H 1.637 -0.830 4.649; H 1.003 0.357 3.494; H -0.099 -0.771 4.291"}}, {"species": "Fe(iPr-fmd)2", "name": "bis(N,N'-diisopropylformamidinato)iron", "formula": "C14H30FeN4", "spin": "quintet", "⟨S²⟩_in_ωB97M-V": 6.016, "spins_tried": ["singlet", "triplet", "quintet"], "electronic_energies_of_other_low_spins_over_this_one_kJ_per_mol": {"triplet": {"ωB97M-V": 31.9, "PBE0-D3(BJ)": 48.2, "r²SCAN-D4": 21.3, "ωB97M(2)": 5.9}}, "starts_relaxed": {"by the learned potential": 106, "by DFT, until clearly higher": 6}, "in_PBE0-D3(BJ)": {"bonds_to_the_centre": [{"ligand": "iPr-fmd", "count": 2, "binds": "by 2 of its 2 possible donor atoms", "distances_Å": {"Fe–N": [2.045, 2.046]}, "sum_of_those_bonds'_orders": 0.68, "ligand's_intrinsic_charge_e": -0.6}], "angles_degrees": {"N–Fe–N": [66, 130, 140]}, "centre's_charge_e": {"intrinsic": 1.21, "Bader": 1.31}, "centre's_intrinsic_spin_population": 3.68, "dipole_moment_D": 0.01, "highest_filled_level_eV": -5.3, "orbital_gap_eV": 4.81, "zero_point_energy_kJ_per_mol": 1132.6, "entropy_at_298_K_J_per_mol_K": 714, "strongest_harmonic_infrared_bands_[cm⁻¹,km/mol]": [[1373, 283], [1623, 1368], [3009, 231], [3120, 272], [3128, 233]], "atoms_Å": "Fe 0.000 0.000 0.000; C 3.082 2.438 -0.008; C 2.020 2.454 1.080; C 2.547 1.830 2.366; N 0.846 1.753 0.628; C -0.351 2.296 0.655; N -1.345 1.510 0.306; C -2.699 1.988 0.183; C -3.126 1.995 -1.278; C -3.630 1.123 1.019; H 3.988 2.954 0.315; H 2.713 2.917 -0.916; H 3.345 1.406 -0.256; H 1.752 3.500 1.289; H 3.446 2.342 2.716; H 1.794 1.872 3.154; H 2.795 0.780 2.193; H -0.511 3.342 0.953; H -2.748 3.019 0.563; H -3.059 0.985 -1.689; H -2.475 2.642 -1.869; H -4.155 2.343 -1.388; H -4.665 1.459 0.934; H -3.341 1.147 2.071; H -3.576 0.085 0.680; C 2.307 -0.726 -3.103; C 1.015 -1.483 -2.836; C -0.087 -1.033 -3.785; N 0.608 -1.289 -1.468; C 0.346 -2.294 -0.662; N -0.114 -1.973 0.526; C -0.348 -2.955 1.554; C -1.772 -2.830 2.072; C 0.661 -2.790 2.683; H 3.104 -1.076 -2.444; H 2.632 -0.849 -4.138; H 2.159 0.340 -2.913; H 1.199 -2.555 -3.004; H -1.003 -1.600 -3.613; H -0.310 0.024 -3.619; H 0.211 -1.161 -4.828; H 0.503 -3.340 -0.964; H -0.221 -3.959 1.121; H -2.492 -2.983 1.267; H -1.971 -3.559 2.861; H -1.932 -1.829 2.481; H 0.576 -1.789 3.113; H 0.489 -3.521 3.477; H 1.680 -2.912 2.313"}}, {"species": "iPr-fmd", "name": "the neutral radical of the N,N'-diisopropylformamidinato ligand", "formula": "C7H15N2", "smiles": "CC(C)[N]C=NC(C)C", "spin": "doublet", "⟨S²⟩_in_ωB97M-V": 0.785}], "notes_on_the_results": {"doubts": ["The methods disagree on the spin of Fe(iPr-fmd)3: the doublet is lower in ωB97M(2). Every value is for the sextet."]}, "run_times": ["search over shapes, conformers and spins, with the learned potential OrbMol-v2, 3 runs (24 to 73 atoms): 85 to 6,060 s each on 4 vCPUs (AMD EPYC).", "PBE0-D3(BJ) relaxations and vibrations, in the DFT code (73 atoms): 727 s on one H200.", "single points in four functionals, with PBE0's charges and bond orders, in the DFT code, 3 runs (73 atoms): 90 to 131 s each on one H200.", "PBE0-D3(BJ) relaxations and vibrations, in the DFT code (49 atoms): 4,886 s on 32 vCPUs (AMD EPYC).", "single points in four functionals, with PBE0's charges and bond orders, in the DFT code, 2 runs (49 atoms): 708 to 833 s each on 32 vCPUs (AMD EPYC).", "PBE0-D3(BJ) relaxations and vibrations, in the DFT code (24 atoms): 159 s on 8 vCPUs (AMD EPYC).", "single points in four functionals, with PBE0's charges and bond orders, in the DFT code (24 atoms): 88 s on 8 vCPUs (AMD EPYC).", "PBE0-D3(BJ) single points of the two unrelaxed fragments, in the DFT code (49 atoms): 53 s on 32 vCPUs (AMD EPYC)."]}